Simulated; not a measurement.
{"formula": "Zn3CoO4", "space_group": "Pmn2_1", "property": "band gap and magnetic moments under pressure", "method": {"name": "r²SCAN+U (U = 2.3 eV on Co), from cells of slightly less and more volume with the shape and atoms relaxed, at 0 K", "program": "dft", "known_error": "In our tests of r²SCAN on nine mostly stiff crystals without moments, the gap's dE/d ln V was on average 1.0 eV from the measured one and its dE/dP 7 meV per GPa, though a soft crystal's error per GPa can be many times that, and those tests say nothing of a magnet's slopes."}, "notes": ["The remaining notes are on the crystal's structure and ground state.", "In our tests on oxides, the gap in r²SCAN with a U missed measured ones by 0.5 eV on average, and was about as often too wide as too narrow.", "r²SCAN+U can choose the wrong magnetic order, or give one to a crystal that really has none."], "caution": "Some of these results are doubtful; see the notes after them.", "structure": {"cell": {"a": 6.484, "b": 5.616, "c": 5.215}, "sites": [["Zn", "2a", 0, 0.1677, 0], ["Zn", "4b", 0.2501, 0.3337, 0.4998], ["Co", "2a", 0, 0.8337, 0.4998], ["O", "2a", 0, 0.169, 0.3793], ["O", "2a", 0, 0.834, 0.8829], ["O", "4b", 0.2513, 0.6658, 0.379]], "relaxed_in": "r²SCAN+U (U = 2.3 eV on Co)", "starting_structure": "a calculated one from the Alexandria database"}, "values": {"gap_slope_with_pressure_meV_per_GPa": 6.7, "gap_slope_with_log_volume_eV": -1.0, "least_direct_gap_slope_with_log_volume_eV": -1.12, "log_moment_slope_with_log_volume": 0.03, "hydrostatic_bulk_modulus_GPa": 149}, "ground_state": {"method": "r²SCAN+U", "program": "dft", "energy_above_hull_meV_per_atom": 5, "band_gap_eV": 1.22, "magnetic_order": "antiferromagnetic"}, "notes_on_the_results": {"notes": ["With 2% less and more volume (steps of 0.02 in ln V), and the shape and atoms relaxed, in the same magnetic order, the pressure changes by +3.11 and −2.85 GPa, which is a bulk modulus of 149 GPa. Each 1% of volume changes a by 0.33%, b by 0.33% and c by 0.34%.", "The r²SCAN+U gap changes by +20 meV when squeezed and by −20 meV when stretched, so dE/d ln V is −1.00 eV and dE/dP is 6.7 meV per GPa.", "The least direct gap changes by +23 meV when squeezed and by −22 meV when stretched, so its dE/d ln V is −1.12 eV and its dE/dP is 7.5 meV per GPa.", "The integral of the spin density's size, which is 0.38 μB per atom, changes by −0.05% when squeezed and by +0.05% when stretched, so d ln m/d ln V is 0.03.", "A slope of under 1 eV in the volume is within the method's error, so even its sign is unsure."]}, "run_times": {"this_property": ["r²SCAN+U relaxation in a fixed cell, 7 runs (32 atoms, 120 k-points, spin-polarised): from 64 s (2 steps) to 2.4 min (4 steps) on 16 vCPUs (AMD EPYC), summing to 12 min.", "r²SCAN+U single point with band energies, 3 runs (32 atoms, 120 k-points, spin-polarised): from 54 s to 73 s (both of those: bands at 57 k-points) on 16 vCPUs (AMD EPYC), summing to 3.0 min.", "Together these used 4.0 vCPU-hours."]}}